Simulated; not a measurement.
{"property": "core-level binding energies and their shifts (XPS)", "surface": "bare Ir(111)", "species": "aniline (aniline), adsorbed whole. 6 of its C are each bonded to 1 Ir of the surface; its N is bonded to 1 Ir of the surface.", "structure_from": "r²SCAN+rVV10 in our DFT code relaxed it, after a search with a learned potential. It's the lowest structure found in which the adsorbate stays whole, and its reactions, which may lead lower, weren't searched for. In that functional it lies at -2.90 eV from the clean slab and the free adsorbate.", "series": ["Core levels after adsorption of ammonia and the primary amines, RNH2, on bare Ir(111), changing the group R", "Core levels after adsorption of substituted benzenes on bare Ir(111), changing the substituent", "Core levels after adsorption of aniline on the close-packed faces of bare metals, changing the metal"], "slab": "The slab was cut from the bulk crystal, with 4 atomic layers. The lowest 2 are held at the bulk's places. Here its cell has 64 Ir, N, 6 C and 7 H in all, on 1.02 nm², which makes 0.98 of the added species per nm².", "definition": "A binding energy is the energy that takes one electron out of that atom's core shell, with the other electrons relaxed and the nuclei held, as in the main line of an X-ray photoelectron spectrum (XPS). It counts from the Fermi level. For a shift from a gas, the clean face's work function is added. A shift is this line less the other, so that a positive one is a higher binding energy. Its initial-state part is the change in the depth of the shell's Kohn–Sham level without a hole, and its final-state part is the rest, which is negative where the hole is better screened. Satellites, multiplets and vibrations are left out.", "method": "Plane-wave PAW DFT in VASP 6.6.1, in r²SCAN, RPBE and PBEsol, all on that one structure, with a cutoff of 450 eV, real-space projectors, Gaussian smearing of 0.15 eV, a shifted 3×3 mesh, and the Coulomb kernel cut off across the vacuum. The PAW files are Ir, N_GW, C and H. Each energy is the difference of two self-consistent total energies, with and without the hole (ΔSCF). The hole is spherical and has no spin, and the rest of the core is frozen. The runs have no spin. The electron goes to the Fermi level. Our own classical correction, for a charge and its mirror image with the calculated dipole, takes out the repulsion of the hole's periodic images. Charges are Bader's, from critic2, and count the hole's own. They're only a rough guide to a shift, since a hole makes its atom's basin swell, and the border between two atoms of one element moves easily. So a species' gain of Bader electrons overstates what the hole draws from the slab, most of all where its atom is bonded to the surface. A bond here is a distance within about 0.4 Å of the sum of two covalent radii.", "scale": "The calculation gives only differences, so each functional is made to match one measured line of each element, which no shift depends on: N 1s at 405.52 eV in NH3 gas (as given by Jana and Herbert, 2023); C 1s at 290.84 eV in CH4 gas (as given by Wang and Chong, 2025); Ir 4f7/2 at 60.8 eV from the Fermi level in iridium (as given by the X-Ray Data Booklet).", "known_errors": "Our lab check was on faces of metals, clean and with atoms or small molecules. r²SCAN missed 19 measured shifts of the substrate's own top atoms by 0.07 eV on average, or 20% of their mean size (RPBE by 0.06 eV and PBEsol by 0.06 eV), and by 0.1 at most, and had the right sign in 15 of the 15 of 0.2 eV or more. It missed 34 binding energies by 0.20 eV on average, or 0.05% (RPBE by 0.26 eV and PBEsol by 0.27 eV), and by 0.7 at most. In a change of those from one species or surface to another it missed by 0.29 eV, or 23% of the changes' mean size. That met our own marks. It had no case like this one, with such a species on this sort of substrate, so these values' errors may be larger. On the molecules by which we chose the PAW files, r²SCAN's shifts differed on average from those of all-electron PySCF, whose whole core relaxes, by 0.04 eV for N (1%; 8 molecules; 0.02 eV in the final-state part alone) and 0.05 eV for C (1%; 10 molecules; 0.03 eV in the final-state part alone). No all-electron calculation has tested the frozen core of Ir. In tests on Al, Cu or Ru, a line moved by 0.02 eV on average and 0.07 at most with the holes twice as far apart, at the same coverage (6 holes, in PBEsol); by 0.01 eV on average and 0.02 at most with a finer k-mesh (6 holes, in PBEsol); by 0.04 eV on average and 0.14 at most with a cutoff of 600 eV and exact projectors (6 holes, in r²SCAN). At the top of a tall species the holes' distance moved one by 0.11 eV. No thicker slab of a metal was tested. No shift of a surface species from a free molecule was checked against measurements, and such a one also has the error of the face's vacuum level. The lines are for this coverage, and include the field of the species in the other cells. In three PBEsol tests outside metals, a quarter of the coverage moved a line by 0.14 to 0.37 eV, or 14 to 27% of the species' change to the vacuum level. A line also depends on its structure: bonds 0.02 Å shorter moved one molecule's Hf 4f by 0.22 eV.", "substrate": {"about": "Its own lines are of a hole in a supercell of 64 atoms of the bulk crystal, at the slab's calculated lattice. The scales' crystals have lattices of their own, so even a pure metal's line can differ a little from the one that sets its scale.", "binding_energy_eV": {"Ir 4f7/2": {"r²SCAN": 60.81, "RPBE": 60.81, "PBEsol": 60.81}}, "clean_face's_work_function_eV": {"r²SCAN": 5.56, "RPBE": 5.35, "PBEsol": 5.64}, "work_function_with_the_species_in_r²SCAN_eV": 3.81}, "lines": [{"line": "N 1s", "atom": "N1", "which_is": "N in aniline, bonded to 2 H and C, and to Ir of the surface", "atoms_like_it_with_itself": 1, "bond_lengths_ang": {"H": [1.02, 1.02], "C": [1.45], "surface Ir": [2.2]}, "height_over_the_clean_face's_outermost_heavy_atom_ang": 2.2, "binding_energy_eV": {"r²SCAN": 400.32, "RPBE": 400.32, "PBEsol": 400.35}, "shifts": [{"from": "free aniline's N bonded to 2 H and C", "eV": {"r²SCAN": 0.6, "RPBE": 0.47, "PBEsol": 0.68}, "initial-state_part_in_r²SCAN_eV": 3.52, "final-state_part_in_r²SCAN_eV": -2.92}], "in_r²SCAN": {"bader_charge_without_and_with_the_hole_e": [-1.16, -1.23], "species'_gain_of_bader_electrons_with_the_hole": 0.69, "correction_for_the_hole's_images_already_included_eV": -0.01}}, {"line": "C 1s", "atom": "C2", "which_is": "C in aniline, bonded to 2 C and N, and to Ir of the surface", "atoms_like_it_with_itself": 1, "bond_lengths_ang": {"C": [1.44, 1.47], "N": [1.45], "surface Ir": [2.18]}, "height_over_the_clean_face's_outermost_heavy_atom_ang": 2.0, "binding_energy_eV": {"r²SCAN": 285.75, "RPBE": 285.74, "PBEsol": 285.87}, "shifts": [{"from": "free aniline's C bonded to N and 2 C", "eV": {"r²SCAN": -0.02, "RPBE": -0.1, "PBEsol": 0.11}, "initial-state_part_in_r²SCAN_eV": 2.95, "final-state_part_in_r²SCAN_eV": -2.97}], "in_r²SCAN": {"bader_charge_without_and_with_the_hole_e": [0.19, -0.8], "species'_gain_of_bader_electrons_with_the_hole": 0.91, "correction_for_the_hole's_images_already_included_eV": 0.0}}, {"line": "C 1s", "atom": "C3", "which_is": "C in aniline, bonded to H and 2 C, and to Ir of the surface", "atoms_like_it_with_itself": 5, "bond_lengths_ang": {"H": [1.09], "C": [1.43, 1.48], "surface Ir": [2.18]}, "height_over_the_clean_face's_outermost_heavy_atom_ang": 2.2, "binding_energy_eV": {"r²SCAN": 284.39, "RPBE": 284.41, "PBEsol": 284.5}, "shifts": [{"from": "free aniline's C bonded to H and 2 C (the one at 290.08 eV in r²SCAN, 1.39 and 1.39 Å from its heavy neighbours)", "eV": {"RPBE": -0.2, "PBEsol": 0.01}, "initial-state_part_in_r²SCAN_eV": 2.64, "final-state_part_in_r²SCAN_eV": -2.77}], "in_r²SCAN": {"bader_charge_without_and_with_the_hole_e": [-0.12, -1.16], "species'_gain_of_bader_electrons_with_the_hole": 0.87, "range_of_the_like_atoms'_initial-state_shifts_from_this_one_eV": [-0.14, 0.21], "correction_for_the_hole's_images_already_included_eV": -0.01}}, {"line": "Ir 4f7/2", "atom": "Ir4", "which_is": "surface Ir bonded to 9 Ir, and to 2 C of the species", "atoms_like_it_with_itself": 2, "bond_lengths_ang": {"Ir": "2.66 to 2.87", "species C": [2.18, 2.19]}, "height_over_the_clean_face's_outermost_heavy_atom_ang": 0.1, "binding_energy_eV": {"r²SCAN": 60.65, "RPBE": 60.66, "PBEsol": 60.65}, "shifts": [{"from": "the substrate's own line", "eV": {"r²SCAN": -0.16, "RPBE": -0.15, "PBEsol": -0.16}, "initial-state_part_in_r²SCAN_eV": -0.36, "final-state_part_in_r²SCAN_eV": 0.2}], "in_r²SCAN": {"bader_charge_without_and_with_the_hole_e": [0.05, -0.11], "correction_for_the_hole's_images_already_included_eV": 0.0}}, {"line": "Ir 4f7/2", "atom": "Ir5", "which_is": "surface Ir bonded to 9 Ir, and to N of the species", "atoms_like_it_with_itself": 1, "bond_lengths_ang": {"Ir": "2.69 to 2.77", "species N": [2.2]}, "height_over_the_clean_face's_outermost_heavy_atom_ang": 0.1, "binding_energy_eV": {"r²SCAN": 60.65, "RPBE": 60.64, "PBEsol": 60.65}, "shifts": [{"from": "the substrate's own line", "eV": {"r²SCAN": -0.16, "RPBE": -0.17, "PBEsol": -0.16}, "initial-state_part_in_r²SCAN_eV": -0.24, "final-state_part_in_r²SCAN_eV": 0.08}], "in_r²SCAN": {"bader_charge_without_and_with_the_hole_e": [0.09, -0.06], "correction_for_the_hole's_images_already_included_eV": 0.0}}, {"line": "Ir 4f7/2", "atom": "Ir6", "which_is": "surface Ir bonded to 9 Ir, and to C of the species", "atoms_like_it_with_itself": 2, "bond_lengths_ang": {"Ir": "2.70 to 2.80", "species C": [2.19]}, "height_over_the_clean_face's_outermost_heavy_atom_ang": 0.2, "binding_energy_eV": {"r²SCAN": 60.41, "RPBE": 60.42, "PBEsol": 60.42}, "shifts": [{"from": "the substrate's own line", "eV": {"r²SCAN": -0.4, "RPBE": -0.39, "PBEsol": -0.39}, "initial-state_part_in_r²SCAN_eV": -0.5, "final-state_part_in_r²SCAN_eV": 0.1}], "in_r²SCAN": {"bader_charge_without_and_with_the_hole_e": [0.04, -0.12], "correction_for_the_hole's_images_already_included_eV": 0.0}}], "agreement_of_the_functionals": {"shifts_whose_sign_they_agree_on": 4, "shifts_whose_sign_they_disagree_on": 0, "other_shifts_within_0.1_eV_of_zero_in_one_or_more": 2, "their_mean_span": "0.11 eV, or 45% of the shifts' mean size"}, "clean_face's_top_atoms'_binding_energies_in_r²SCAN_eV": ["Ir bonded to 9 Ir, 0.0 Å deep: 60.34", "Ir bonded to 12 Ir, 2.2 Å deep: 60.96"], "structure": {"about": "In Å, with z along the outward normal. The atoms with lines are numbered, and the rest of the species and the slab's nearest atoms follow.", "cell_ang": [[10.844, 0.0, 0.0], [-5.422, 9.391, 0.0], [0.0, 0.0, 20.0]], "atoms": ["N1 0.00 0.00 0.00", "C2 1.16 0.87 -0.11", "C3 3.62 0.99 0.01", "Ir4 3.87 1.74 -2.02", "Ir5 -0.31 -0.63 -2.08", "Ir6 2.41 4.07 -2.00", "C 2.43 0.12 -0.08", "C 3.54 2.42 0.04", "C 2.28 3.17 0.00", "C 1.07 2.29 -0.01", "H -0.84 0.49 0.29", "H 0.17 -0.80 0.60", "H 2.44 -0.74 0.59", "H 4.53 0.52 0.38", "H 4.41 2.96 0.40", "H 2.22 4.01 0.68", "H 0.14 2.73 0.34", "Ir 2.46 -0.63 -2.10", "Ir 1.00 1.76 -2.09", "Ir 6.52 1.74 -2.17", "Ir -0.28 -2.16 -4.29", "Ir 1.08 6.42 -2.16", "Ir -3.01 -0.62 -2.16", "Ir -1.66 -2.97 -2.15", "Ir -1.62 0.16 -4.32", "Ir 5.16 4.10 -2.17", "Ir 1.08 -2.97 -2.16", "Ir 5.12 2.50 -4.32", "Ir 5.18 -0.65 -2.18", "Ir 1.09 0.16 -4.32", "Ir -0.33 4.11 -2.18", "Ir -1.69 1.76 -2.19", "Ir 3.78 0.17 -4.32", "Ir 1.08 4.84 -4.32", "Ir 2.43 2.50 -4.30", "Ir 3.77 4.85 -4.32"]}, "run_times": ["the ground state of a slab in VASP, in PBEsol and then RPBE and then r²SCAN (78 atoms): 1,290 s on 16 vCPUs (AMD EPYC).", "a core hole of a slab in VASP, in PBEsol and then RPBE and then r²SCAN, 6 runs (78 atoms): 1,400 to 3,062 s each on 16 vCPUs (AMD EPYC, Intel Xeon)."]}